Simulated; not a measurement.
{"formula": "Cu3NbS4", "space_group": "P-43m", "property": "band gap under pressure", "method": {"name": "r²SCAN, from cells of slightly less and more volume with the shape and atoms relaxed, at 0 K", "program": "dft", "known_error": "In our tests of r²SCAN on nine mostly stiff crystals without moments, the gap's dE/d ln V was on average 1.0 eV from the measured one and its dE/dP 7 meV per GPa, though a soft crystal's error per GPa can be many times that."}, "notes": ["The remaining notes are on the crystal's structure and ground state.", "r²SCAN puts Cu's and Ag's filled d levels too high, so such a compound's gap is typically 0.6 to 1.1 eV too narrow, and can close."], "caution": "Some of these results are doubtful; see the notes after them.", "structure": {"cell": {"a": 5.485}, "sites": [["Cu", "3c", 0, 0.5, 0.5], ["Nb", "1b", 0.5, 0.5, 0.5], ["S", "4e", 0.2568, 0.2568, 0.2568]], "relaxed_in": "r²SCAN", "starting_structure": "a measured one from the Crystallography Open Database"}, "values": {"gap_slope_with_pressure_meV_per_GPa": -1.9, "gap_slope_with_log_volume_eV": 0.08, "least_direct_gap_slope_with_log_volume_eV": -0.05, "hydrostatic_bulk_modulus_GPa": 43.1}, "ground_state": {"method": "r²SCAN", "program": "dft", "energy_above_hull_meV_per_atom": 0, "band_gap_eV": 1.83, "magnetic_order": "none"}, "notes_on_the_results": {"notes": ["With 2% less and more volume (steps of 0.02 in ln V), and the shape and atoms relaxed, the pressure changes by +0.90 and −0.82 GPa, which is a bulk modulus of 43.1 GPa.", "The r²SCAN gap changes by −2 meV when squeezed and by +1 meV when stretched, so dE/d ln V is 0.08 eV and dE/dP is −1.9 meV per GPa.", "The least direct gap changes by −2 meV when squeezed and by −4 meV when stretched, so its dE/d ln V is −0.05 eV and its dE/dP is 1.2 meV per GPa. The two sides differ, so that slope is rough.", "A slope of under 1 eV in the volume is within the method's error, so even its sign is unsure."]}, "run_times": {"this_property": ["r²SCAN relaxation in a fixed cell, 3 runs (8 atoms, 256 k-points): from 8 s (1 step) to 14 s (3 steps) on 4 vCPUs (AMD EPYC), summing to 34 s.", "r²SCAN single point with band energies, 3 runs (8 atoms, 54 k-points, bands at 19 k-points): 5 s each on 4 vCPUs (AMD EPYC), summing to 15 s.", "Together these used 3.3 vCPU-minutes."]}}